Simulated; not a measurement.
{"formula": "Mg3ZnS4", "space_group": "P-43m", "property": "point defect", "of": {"defect": "Fe on Mg's site"}, "method": {"name": "r²SCAN supercell at one k-point, searched from several starting structures in PBEsol, corrected for its size, and set against HSE06's band edges", "program": "VASP 6.6.1, with our DFT code for the band edges and the permittivity, and pydefect 0.10.1 for the correction", "known_error": "Twenty-nine levels of Ti to Cu, nearly all in tetrahedral semiconductors, were 0.2 eV from measured ones on average, but both in gaps of over 3.5 eV were 0.8 too high; formation energies were 0.5 eV off for Schottky and Frenkel pairs, nearly all in halides, and a like calculation of neutral oxygen vacancies was 0.8 eV off."}, "notes": ["An electron that might trap itself beside it wasn't sought. Only the nearest neighbours are listed, so longer bonds may be left out.", "The remaining notes are on the crystal's structure and ground state.", "The gap in r²SCAN is typically 20 to 30% too narrow, by our tests."], "caution": "Some of these results are doubtful; see the notes after them.", "values": {"stable_charges": null, "transition_levels": null, "formation_energy_with_fermi_level_at_valence_band_top_eV": null, "formation_energy_with_fermi_level_in_mid_gap_eV": null}, "structure": {"cell": {"a": 5.594}, "sites": [["Mg", "3c", 0, 0.5, 0.5], ["Zn", "1a", 0, 0, 0], ["S", "4e", 0.2437, 0.2437, 0.2437]], "relaxed_in": "r²SCAN", "starting_structure": "a calculated one from the Alexandria database"}, "ground_state": {"method": "r²SCAN", "program": "our DFT code", "energy_above_hull_meV_per_atom": 35, "magnetic_order": "none"}, "notes_on_the_results": {"notes": ["Charges from +4 to −4 were calculated, in a supercell of 48 atoms whose images lie 9.7 Å apart. There, at one mean-value k-point, away from Γ, VASP relaxed 45 defect structures with PBEsol, and then, with r²SCAN, the best at each charge that the defect held. A relaxation stops, often at its first step in the second functional, once it is predicted to gain under 4 meV more in the first or 8 meV in the second, and that gain is counted. One that runs out of steps may have up to 50 meV left. The size correction (after Kumagai and Oba) uses a static permittivity of 6.8.", "The band edges are HSE06's, by our DFT code, 4.1 eV apart. Aligned by the mean electrostatic potential, HSE06's valence-band top lies 0.45 eV below r²SCAN's, and its conduction-band bottom 0.08 eV above r²SCAN's, whose gap is 3.57 eV with the supercell's settings. Unless it is said below, a deep level stays put while those edges move, so its depth changes by that edge's shift.", "The defect's levels aren't settled, since at a charge of −4 the whole cell rearranged. Started from the same rearrangement, the perfect supercell gains nothing that matters in PBEsol, so the rearrangement is the defect's own, and reaches too far for this cell.", "The study goes on without counting those runs of the defect, so none of the numbers below is settled. That leaves no calculated state at a charge of −4, though one there may be stable. It may lie far lower, so any formation energy below may be far too high, and any charge beyond those that were calculated is a guess. As the Fermi level rises through the gap, the defect's charge goes from +1 to 0, then −1. (+1/0) lies 1.67 eV above the valence-band top and 2.43 eV below the conduction-band bottom. (0/−1) lies 3.79 eV above the valence-band top and 0.31 eV below the conduction-band bottom.", "At a charge of 0, with four unpaired electrons and 94% of the atoms' spin on one Fe, it has 4 S at 2.37 Å, where Mg had 4 S at 2.44 Å. At a charge of −1, with three unpaired electrons and 98% of the atoms' spin on one Fe, it has 4 S at 2.37 Å, where Mg had 4 S at 2.44 Å. At a charge of +1, with five unpaired electrons and 86% of the atoms' spin on one Fe, it has 4 S at 2.31 Å, where Mg had 4 S at 2.44 Å.", "Formation energy, not settled: 0.25 eV with the Fermi level in mid-gap (−1.42 eV at the valence-band top and −0.06 eV at the conduction-band bottom), under the conditions of growth that favour the defect most, with chemical potentials, counted from the elements at 0 K, of 0.00 eV for Fe and −2.25 eV for Mg, in equilibrium with solid MgS from the Materials Project and solid FeS from the Materials Project. Where the energy is below zero, the defect would form until it had moved the Fermi level. These energies put the crystal 35 meV per atom above its competing phases of other formulas, so it is taken as level with them, which narrows the chemical potentials' range or fixes them.", "At a charge of +1 the defect can capture an electron from the conduction-band bottom, which frees 2.43 eV. Its luminescence isn't settled, since its levels aren't, so these numbers are only for information. The atoms then move, by 1.3 amu^½ Å in mass-weighted distance, and give 0.39 eV to phonons, so the emission peaks at 2.04 eV. Of that relaxation, 0.17 eV is the correction for the cell's size, mostly for the ions' polarisation beyond it. The motion and its forces are only those within the cell. By the forces that set off that motion, the phonons' mean energy is 39 meV, and so the Huang–Rhys factor is 10. That makes the band 0.29 eV wide at half its height in the cold, and 0.37 eV at 300 K. The two states' parabolas cross 2.6 eV up, which is the classical barrier to capture without light. Any error in HSE06's gap passes into these energies.", "At a charge of −4 at least one starting structure didn't settle, or rearranged the whole cell, and is left out. Where Fe has a partly filled d or f shell, its levels are less sure, since r²SCAN misplaces such a shell. At a charge of +3 a state with five unpaired electrons lay lowest in PBEsol, but had some of its charge in a band. So the one that was kept, with three unpaired electrons, may be an excited state, and that charge more stable than it seems.", "These further numbers aren't settled. A state at a charge of −4 isn't counted, since the whole cell rearranged. If it is counted, then by r²SCAN's own states, at +4, +3, +2, +1, 0, −1, −2, −3 and −4, the uncounted state at a charge of −4 misses being stable by 3.78 eV."]}, "run_times": {"this_property": ["Our DFT code, r²SCAN single point (8 atoms, 54 k-points): 2 s on 4 vCPUs (AMD EPYC 9R45).", "Our DFT code, HSE06 single point (8 atoms, 32 k-points): 11 s on 16 vCPUs (AMD EPYC).", "Our DFT code, r²SCAN single point with band energies (8 atoms, 108 k-points, bands at 4 k-points): 6 s on 4 vCPUs (AMD EPYC).", "Our DFT code, r²SCAN DFPT Γ-point phonons, permittivity and Born charges with their ground state (8 atoms, 54 k-points, further k-points of its own for the field's response): 38 s on 4 vCPUs (AMD EPYC).", "pydefect, finite-size charge corrections, 53 runs: 2 to 3 s each on 4 vCPUs (AMD EPYC), summing to 2.2 min.", "Its runs, timed or not, include those on the perfect crystal, and any on an element, but not those behind its hull of competing phases."]}}